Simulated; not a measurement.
{"formula": "RbKPtS2", "space_group": "Imm2", "property": "relaxed structure and formation energy", "method": {"name": "r²SCAN+rVV10", "program": "our DFT code"}, "notes": ["A learned potential took the relaxation's first steps, and DFT finished it. No distortion of lower symmetry was looked for, except any that an order of spins or orbitals brings, so the crystal may be unstable against one.", "The values with spin–orbit coupling rest on a further run, with no atom moved. All the others leave it out. In our tests on six compounds, our DFT code and VASP differed by 0.01 eV per atom on average in the coupling's effect on the formation energy.", "The hull is built from a list of measured and predicted phases of these elements, in the same method. Most of those were relaxed by a learned potential and then loosely by DFT, which in a few left the potential's cell as it was.", "In our tests the cohesive energies of 22 transition metals missed by 0.4 eV per atom on average, and a compound carries its elements' errors in proportion.", "The formation energy is relative to bcc Rb, bcc K, fcc Pt and orthorhombic S₈.", "Our list of phases has no other structure of this formula, so none was compared.", "The gap in r²SCAN+rVV10 is typically 20 to 30% too narrow, by our tests."], "values": {"formation_energy_eV_per_atom": -1.105, "energy_above_hull_meV_per_atom": 6, "cohesive_energy_eV_per_atom": 3.91, "band_gap_eV": 1.49, "gap_is_direct": false, "least_direct_gap_eV": 2.17, "density_g_per_cm3": 5.14, "volume_Å3_per_atom": 24.79, "magnetic_order": "none", "formation_energy_with_spin_orbit_eV_per_atom": -1.094, "band_gap_with_spin_orbit_eV": 1.49, "least_direct_gap_with_spin_orbit_eV": 2.08, "dimensions_of_bonding": 3, "is_polar": true, "nearest_neighbours_Å": {"Pt–S": 2.37, "K–S": 3.29, "Rb–S": 3.29}, "neighbours": {"Rb": "6 S (4 at 3.29 and 2 at 3.33 Å)", "K": "6 S (2 at 3.29 and 4 at 3.31 Å)", "Pt": "4 S at 2.37 Å [PtS₄ square, angles 80 to 100°]", "S": "2 Pt at 2.37 Å (100° apart), 3 Rb (2 at 3.29 and 1 at 3.33 Å) and 3 K (1 at 3.29 and 2 at 3.31 Å)"}, "shortest_distances_of_other_pairs_Å": {"K–Pt": 3.43, "Rb–Pt": 3.47, "Rb–Rb": 3.62, "K–K": 3.62, "Pt–Pt": 3.62, "Rb–K": 3.68}, "lowest_mixture_of_other_formulas": [{"formula": "K2PtS2", "space_group": "Immm", "share_of_atoms": 0.5, "formation_energy_eV_per_atom": -1.117, "structure_is_from": "the Materials Project"}, {"formula": "Rb2PtS2", "space_group": "Immm", "share_of_atoms": 0.5, "formation_energy_eV_per_atom": -1.105, "structure_is_from": "the Materials Project"}], "energy_above_that_mixture_meV_per_atom": 6}, "structure": {"cell": {"a": 3.622, "b": 7.164, "c": 9.553}, "sites": [["Rb", "2a", 0, 0, 0], ["K", "2a", 0, 0, 0.3851], ["Pt", "2b", 0, 0.5, 0.1898], ["S", "4d", 0, 0.2137, 0.6904]], "relaxed_in": "r²SCAN+rVV10", "before_relaxation": {"source": "a calculated one from the Open Quantum Materials Database", "space_group": "Imm2", "cell": {"a": 3.666, "b": 7.254, "c": 9.766}, "sites": [["Rb", "2a", 0, 0, 0], ["K", "2a", 0, 0, 0.3853], ["Pt", "2b", 0, 0.5, 0.1897], ["S", "4d", 0, 0.2104, 0.6902]]}}, "notes_on_the_results": {"notes": ["Through its 4 S, Pt shares edges with 2 Pt. That count leaves out Rb and K.", "No moments survive from a start with parallel spins.", "The band gap is indirect, from Γ to a point near k = (0.26, 0.5, 0). The least direct gap lies at a point near k = (0.2, 0.46, 0.06). Here k is in the reciprocal axes of the conventional cell."], "on_the_method": {"known_error": "On compounds with a large volume per atom in our tests, it missed measured formation enthalpies by 0.06 eV per atom and volumes by 1.7% on average. Its competing phases and elements may have used any of our builds. Put on one zero, their energies agreed within 0.13 meV per atom in nine of ten, but about one magnetic run in fifty ended in another state."}}, "run_times": {"relaxation_and_ground_state": ["The learned potential PET-MAD, first guess at the structure, which DFT may not use (5 atoms): 12 s on 4 vCPUs (Intel Xeon).", "Our DFT code, r²SCAN+rVV10 single point, 3 runs (5 atoms): from 5 s (48 k-points) to 16 s (80 k-points, spin-polarised) on 4 vCPUs (Intel Xeon), summing to 29 s.", "Our DFT code, r²SCAN+rVV10 relaxation (5 atoms, 80 k-points, 5 steps): 9 s on 4 vCPUs (Intel Xeon).", "Our DFT code, r²SCAN+rVV10 single point with band energies, 2 runs (5 atoms, 80 k-points): 11 s (bands at 102 k-points) and 15 s (bands at 44 k-points) on 4 vCPUs (Intel Xeon).", "Our DFT code, r²SCAN+rVV10+SOC single point with band energies (5 atoms, 48 k-points, bands at 12 k-points): 10 s on 4 vCPUs (Intel Xeon).", "Together these used 5.7 vCPU-minutes."]}}